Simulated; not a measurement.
{"formula": "Ba2GdTaO6", "space_group": "Fm-3m", "property": "refractive index and optical absorption", "method": {"name": "r²SCAN by independent particles, moved to HSE06's gap, without excitons, local fields, phonons or spin–orbit coupling", "program": "dft", "known_error": "We have no test on magnets, and in our tests on 54 other crystals with direct gaps over 1.2 eV, it missed the refractive index measured below the gap by 3% on average."}, "notes": ["In a magnet one shift for all transitions is crude, and those within an ion's own shell, which colour many such crystals, are missing. r²SCAN misplaces the f levels of Gd, so the transitions from or to them are unreliable.", "Spin–orbit coupling, which is left out, narrows the band gap by an estimated 0.15 eV, and may move the onsets by as much.", "The onsets share the error of HSE06's gap. In our tests on 35 oxides of early transition metals to which it gave over 4 eV, HSE06's gap was always wider than the measured one, mostly an edge of absorption, by 1.0 eV on average.", "The remaining notes are on the crystal's structure and ground state.", "In a wide-gap oxide of Ti, V, Nb, Ta, Mo or W, the gap in r²SCAN is typically 0 to 15% below the measured edge of absorption, by our tests.", "With spin–orbit coupling a gap in r²SCAN is usually too narrow, so it needn't be nearer the real one than the gap without.", "r²SCAN can choose the wrong magnetic order, or give one to a crystal that really has none."], "caution": "The crystal's structure or ground state is in some doubt; see the notes after the results.", "values": {"refractive_index_at_long_wavelengths": 2.02, "electronic_permittivity": 4.06, "refractive_index_at_589_nm": 2.06, "abbe_number": 36, "onset_of_direct_absorption_at_1_per_μm_eV": 4.91, "onset_above_band_gap_eV": 0.04, "onset_of_direct_absorption_at_10_per_μm_eV": 5.74, "direct_absorption_at_589_nm_per_μm": 0, "efficiency_of_an_ideal_solar_cell_0.5_μm_thick_by_direct_absorption_percent": 0.0}, "structure": {"cell": {"a": 8.52}, "sites": [["Ba", "8c", 0.25, 0.25, 0.25], ["Gd", "4a", 0, 0, 0], ["Ta", "4b", 0.5, 0.5, 0.5], ["O", "24e", 0.2661, 0, 0]], "relaxed_in": "r²SCAN", "starting_structure": "a calculated one from the Materials Project"}, "ground_state": {"method": "r²SCAN", "program": "dft", "energy_above_hull_meV_per_atom": 0, "magnetic_order": "ferromagnetic", "kind_of_order_is_decided_in_this_method": false}, "notes_on_the_results": {"notes": ["Every transition is moved up by 1.11 eV, which makes the least direct gap 4.88 eV, as in HSE06. That is also its band gap.", "The transition across r²SCAN's least direct gap, at Γ, is weak: its Kane energy 2|p|²/m is 0.73 eV, as a mean over polarisations. Several states lie at each end, and the Kane energy is summed over those at one end. The first transition at that point whose mean Kane energy is 1 eV or more lies 0.68 eV higher.", "Up to 12 eV, the mean ε₂, smoothed by 0.1 eV, has peaks of 5.8 at 6.9 eV, 5.6 at 8.0 eV and 5.0 at 10.9 eV.", "The remaining notes are on the crystal's structure and ground state.", "The magnetic order is undecided, since the lowest states are too close to rank with confidence.", "The gap depends on the order: in r²SCAN and on the same k-points, another state, with opposed spins and no net moment, has a gap that is 0.25 eV wider."]}, "run_times": {"this_property": ["HSE06 single point with band energies (10 atoms, 3×3×3 k-mesh, bands at 3 k-points, spin-polarised): 14 s on 16 vCPUs (AMD EPYC).", "r²SCAN single point with independent-particle optics (10 atoms, 6×6×6 k-mesh, 107 bands, k·p interpolation between the k-points, spin-polarised): 54 s on 4 vCPUs (AMD EPYC).", "r²SCAN single point with independent-particle optics (10 atoms, 6×6×6 k-mesh, 1 k-point for the optics, 46 empty bands, spin-polarised): 27 s on 4 vCPUs (AMD EPYC).", "Together these used 9.1 vCPU-minutes."]}}